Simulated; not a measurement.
{"material": "amorphous SiO₂/largely crystalline HfO₂ with an oxide layer of 50% Be and 50% Sn", "family": "dipole layers between amorphous silica and largely crystalline hafnia", "design": {"dopant": "Sn", "codopant": "Be", "share": 50}, "added_cations_1e14_per_cm2": {"Be": 3.63, "Sn": 3.63}, "method": "Learned potentials made this structure. NEP89 quenched the two films, and PET-MAD relaxed them, and then, with every mass set to 25 u, melted the middle of the stack at 5000 K, held it at 3200 K for 4.5 ps, cooled it to 1400 K in 9 ps and then to 100 K, and relaxed it. r²SCAN at 500 eV (PAW, Γ point, dipole correction) then relaxed it for up to 12 steps, towards 0.12 eV/Å. Atoms tagged 0 stayed where the potentials put them, and those tagged 2 moved as one body. The undoped stacks' and crystalline oxides' values were calculated beforehand in the DFT code, with the same PAW files. A threshold shift is the vacuum step of a blank, which is the same stack with a layer of HfO₂, less this stack's.", "check_against_measurements": "This method missed its check: for six elements, differences between mean shifts were 0.32 V off, where 0.25 was allowed and predicting no change gives 0.44. That supports a large change's direction, and not its size. The other quantities are unchecked. No measured shift was compared for Be. No measured shift was compared for Sn.", "limits": "There is no silicon channel, gate metal or fixed charge, and the layer was put at the interface by hand. The potentials have no explicit long-range electrostatics. PET-MAD's energies favour large dipoles more than r²SCAN's do, so it probably exaggerates differences between layers. The slab's free faces can set its gap. The melt's height is fixed by an assumed volume for each oxide, which the added thickness mostly repeats.", "note": "This is one small glass. Its step scatters from glass to glass by 0.6 to 1.2 V, depending on the layer, so only the mean of many is a prediction. A state's shares are as the DFT code divides it among the atoms, and another division would give other shares.", "zero_of_the_shifts": "The blank only adds HfO₂ to HfO₂, which should shift nothing, yet its vacuum step lies 0.26 ± 0.05 V from that of the stack with no layer, for an unknown cause. So the zero of these shifts is unsure by about that much, and those from the blank were mostly more negative than the measured ones.", "threshold_shift_of_all_cells_V": {"mean": -0.002, "standard_error": 0.074, "cells": 120, "mean_from_the_stack_with_no_layer": 0.257}, "r2SCAN": {"vacuum_step_hafnia_less_silica_eV": -2.939, "slab_gap_eV": 1.802, "highest_filled_state_shares": {"Si": 0.03, "O": 0.94, "Hf": 0.0, "Be": 0.02, "Sn": 0.0}, "lowest_empty_state_shares": {"Si": 0.02, "O": 0.53, "Hf": 0.07, "Be": 0.0, "Sn": 0.39}, "threshold_shift_V": 1.074, "largest_force_left_eV_per_angstrom": 2.586, "dopants": {"Be": {"effective_coordination_number": 3.37, "oxygen_bond_angstrom": 1.587, "share_of_its_oxygens_on_Si": 0.62, "share_of_its_oxygens_on_Hf": 0.46}, "Sn": {"effective_coordination_number": 4.54, "oxygen_bond_angstrom": 1.999, "share_of_its_oxygens_on_Si": 0.56, "share_of_its_oxygens_on_Hf": 0.5}}, "Si_O_Si_bridges": 38, "oxygens_on_one_Si": 21, "O_O_bonds": 0}, "structure_from_the_learned_potentials": {"cell_angstrom": [10.5, 10.5, 29.0], "elements": "Si O O O O Si O Si O O O O O O O O Si O O O O Si Si O Si Si Si Si O O O O O O O O O Si O O O Si Si O O O Si O Si Si Si Si O O Si O O O O O O O Si Si O O Si Si O Si O O O O O O O Hf O O O O O O Hf Hf Hf Hf Hf Hf Hf O O Hf Hf Hf Hf Hf Hf Hf Hf Hf Hf O O O O O Hf O O O Hf O O Hf O O O O O O O O O O O O O Hf O O Hf O O O O O Hf O O O O O Be O O O Be Sn Sn O O Be O O Be O O Sn O Sn O O", "tags": "00000110011001011111111110001000100000011011111001110100100101001111111022111212111212111222212111111221221221112122111222122212221122221112211211111111111111111111", "positions_angstrom": [[9.438, 1.567, 7.623], [3.667, 6.087, 7.782], [10.252, 8.343, 6.002], [7.912, 2.169, 7.776], [0.241, 3.894, 8.904], [9.788, 7.81, 12.873], [6.429, 1.863, 11.908], [0.986, 3.529, 7.531], [6.335, 0.138, 7.537], [5.51, 4.012, 11.045], [5.556, 8.642, 12.349], [3.45, 8.221, 9.306], [4.907, 9.695, 5.646], [3.194, 5.251, 10.909], [9.073, 8.654, 8.502], [2.53, 0.617, 16.219], [7.145, 3.342, 16.302], [8.943, 1.154, 11.085], [0.721, 5.565, 11.056], [8.109, 7.699, 13.044], [2.136, 10.387, 12.414], [4.796, 5.434, 11.048], [10.081, 2.113, 10.474], [10.434, 6.493, 13.564], [10.168, 4.927, 10.023], [6.342, 1.71, 7.893], [2.511, 9.424, 8.716], [1.383, 8.343, 6.206], [5.266, 6.418, 9.811], [2.467, 2.821, 7.653], [5.47, 8.047, 7.586], [5.261, 2.635, 7.076], [9.899, 4.065, 14.62], [9.355, 0.16, 6.842], [1.267, 4.969, 6.857], [10.402, 2.577, 6.767], [9.43, 6.233, 9.242], [3.481, 10.419, 6.057], [10.253, 1.352, 9.017], [1.918, 10.309, 9.886], [7.553, 8.137, 10.537], [2.72, 5.62, 6.536], [5.605, 1.066, 17.101], [9.431, 3.645, 10.778], [5.918, 1.786, 9.398], [3.259, 9.331, 14.703], [2.044, 5.626, 11.995], [7.583, 8.795, 6.257], [6.082, 9.27, 6.722], [7.845, 1.172, 12.25], [7.142, 8.625, 12.064], [9.025, 7.752, 9.877], [2.229, 6.995, 5.772], [3.74, 1.492, 10.937], [9.071, 9.065, 6.913], [2.196, 9.582, 5.487], [8.523, 2.416, 15.976], [1.453, 8.596, 7.812], [3.56, 4.339, 5.869], [9.98, 7.976, 11.221], [3.37, 10.364, 7.698], [1.056, 1.959, 11.144], [4.518, 7.212, 8.595], [3.714, 2.834, 6.556], [2.498, 7.044, 12.672], [5.029, 6.114, 12.558], [2.697, 3.572, 14.282], [9.541, 2.499, 14.623], [1.977, 4.464, 13.142], [2.304, 0.856, 11.099], [7.615, 10.105, 12.536], [3.457, 1.497, 5.626], [0.278, 9.799, 21.486], [3.782, 2.025, 21.695], [3.858, 4.566, 14.96], [3.112, 2.117, 13.806], [3.574, 8.874, 17.583], [7.281, 0.553, 23.075], [7.543, 3.44, 17.887], [7.277, 9.799, 21.488], [2.07, 3.392, 19.868], [6.89, 4.868, 15.918], [0.334, 2.896, 17.98], [5.529, 6.96, 23.506], [7.37, 4.694, 19.425], [3.78, 0.551, 23.074], [0.239, 9.874, 19.237], [7.23, 10.012, 19.41], [2.178, 7.352, 18.053], [2.029, 8.39, 21.971], [9.03, 3.143, 21.991], [9.028, 4.517, 23.46], [2.03, 1.703, 23.51], [8.91, 7.231, 18.143], [5.529, 8.39, 21.971], [4.085, 7.941, 13.468], [2.228, 2.116, 17.561], [9.055, 1.875, 18.14], [5.547, 7.766, 17.699], [3.638, 4.696, 19.379], [3.792, 10.168, 19.375], [7.278, 5.809, 23.085], [3.778, 5.81, 23.085], [5.459, 8.505, 19.584], [9.028, 6.958, 23.506], [5.528, 9.764, 23.438], [1.873, 6.126, 16.341], [2.027, 4.517, 23.459], [5.53, 3.142, 21.991], [4.117, 6.404, 18.312], [6.911, 6.299, 18.301], [2.138, 8.667, 19.822], [0.279, 5.809, 23.084], [5.102, 7.137, 15.099], [3.777, 4.55, 21.506], [0.28, 0.553, 23.074], [3.287, 3.9, 17.594], [8.98, 0.62, 19.715], [7.387, 8.696, 17.755], [0.278, 4.551, 21.504], [5.529, 4.518, 23.459], [7.28, 4.551, 21.504], [1.805, 5.876, 19.349], [0.279, 2.028, 21.695], [9.032, 9.762, 23.439], [2.028, 6.959, 23.504], [5.494, 3.923, 19.821], [3.779, 7.273, 21.689], [0.278, 7.272, 21.687], [9.029, 8.388, 21.971], [9.033, 3.309, 19.848], [9.096, 5.861, 19.693], [2.031, 3.142, 21.991], [9.03, 1.702, 23.513], [7.279, 7.272, 21.688], [7.281, 2.027, 21.696], [1.964, 0.641, 19.071], [6.655, 3.941, 13.508], [0.217, 4.542, 19.272], [5.532, 1.702, 23.513], [2.03, 9.764, 23.439], [10.012, 5.46, 17.482], [8.993, 8.587, 19.808], [3.774, 9.798, 21.486], [6.284, 3.379, 12.188], [8.536, 1.945, 13.488], [5.269, 10.155, 16.387], [10.266, 9.102, 13.747], [2.767, 4.712, 16.297], [1.994, 0.503, 14.259], [5.669, 5.321, 14.391], [5.859, 2.36, 16.136], [1.865, 3.474, 15.699], [5.199, 1.911, 10.689], [5.541, 0.447, 19.939], [9.198, 7.385, 16.021], [3.679, 9.882, 16.171], [0.233, 1.412, 14.728], [0.33, 8.195, 18.02], [10.432, 5.802, 15.472], [10.147, 0.29, 17.53], [8.923, 9.405, 15.306], [4.24, 1.344, 18.011], [7.073, 0.901, 17.864]]}, "structure_after_r2SCAN": {"cell_angstrom": [10.5, 10.5, 29.0], "elements": "Si O O O O Si O Si O O O O O O O O Si O O O O Si Si O Si Si Si Si O O O O O O O O O Si O O O Si Si O O O Si O Si Si Si Si O O Si O O O O O O O Si Si O O Si Si O Si O O O O O O O Hf O O O O O O Hf Hf Hf Hf Hf Hf Hf O O Hf Hf Hf Hf Hf Hf Hf Hf Hf Hf O O O O O Hf O O O Hf O O Hf O O O O O O O O O O O O O Hf O O Hf O O O O O Hf O O O O O Be O O O Be Sn Sn O O Be O O Be O O Sn O Sn O O", "tags": "00000110011001011111111110001000100000011011111001110100100101001111111022111212111212111222212111111221221221112122111222122212221122221112211211111111111111111111", "positions_angstrom": [[9.438, 1.567, 7.623], [3.667, 6.087, 7.782], [10.252, 8.343, 6.002], [7.912, 2.169, 7.776], [0.241, 3.894, 8.904], [9.489, 7.782, 12.864], [6.062, 1.638, 11.92], [0.986, 3.529, 7.531], [6.335, 0.138, 7.537], [5.489, 4.021, 11.332], [5.388, 8.684, 12.169], [3.45, 8.221, 9.306], [4.907, 9.695, 5.646], [3.192, 5.221, 10.849], [9.073, 8.654, 8.502], [2.12, 0.548, 16.008], [6.67, 3.31, 15.602], [8.558, 1.24, 10.693], [0.671, 5.667, 10.91], [7.838, 7.594, 12.937], [2.032, 10.311, 12.279], [4.783, 5.408, 11.026], [9.894, 2.113, 10.416], [10.254, 6.507, 13.458], [10.114, 4.918, 9.968], [6.342, 1.71, 7.893], [2.511, 9.424, 8.716], [1.383, 8.343, 6.206], [5.267, 6.36, 9.8], [2.467, 2.821, 7.653], [5.47, 8.047, 7.586], [5.261, 2.635, 7.076], [9.461, 4.01, 14.272], [9.355, 0.16, 6.842], [1.267, 4.969, 6.857], [10.402, 2.577, 6.767], [9.43, 6.233, 9.242], [3.481, 10.419, 6.057], [10.253, 1.352, 9.017], [1.792, 10.291, 9.82], [7.422, 7.973, 10.396], [2.72, 5.62, 6.536], [5.168, 1.044, 16.809], [9.365, 3.678, 10.76], [5.862, 1.809, 9.395], [2.922, 9.299, 14.502], [1.972, 5.638, 11.817], [7.583, 8.795, 6.257], [6.082, 9.27, 6.722], [7.577, 1.059, 11.925], [6.97, 8.532, 11.871], [8.964, 7.73, 9.83], [2.229, 6.995, 5.772], [3.499, 1.576, 10.844], [9.071, 9.065, 6.913], [2.196, 9.582, 5.487], [8.086, 2.286, 15.507], [1.453, 8.596, 7.812], [3.56, 4.339, 5.869], [9.796, 8.066, 11.264], [3.37, 10.364, 7.698], [0.788, 1.84, 11.239], [4.518, 7.212, 8.595], [3.714, 2.834, 6.556], [2.392, 7.034, 12.538], [4.969, 6.203, 12.525], [2.398, 3.586, 14.05], [9.23, 2.417, 14.266], [1.72, 4.451, 12.897], [2.11, 0.858, 11.0], [7.574, 9.985, 12.232], [3.457, 1.497, 5.626], [-0.137, 9.558, 21.044], [3.367, 1.785, 21.252], [3.541, 4.601, 14.735], [2.889, 2.126, 13.703], [3.172, 8.772, 17.259], [6.866, 0.312, 22.632], [7.152, 3.359, 17.319], [6.862, 9.558, 21.045], [1.693, 3.185, 19.38], [6.47, 4.978, 15.796], [-0.11, 2.668, 17.565], [5.114, 6.719, 23.063], [6.915, 4.47, 18.963], [3.365, 0.311, 22.631], [-0.149, 9.754, 18.881], [6.826, 9.873, 18.996], [1.827, 7.241, 17.706], [1.614, 8.15, 21.528], [8.615, 2.903, 21.548], [8.612, 4.277, 23.017], [1.615, 1.462, 23.068], [8.45, 6.942, 17.862], [5.114, 8.149, 21.528], [3.857, 8.093, 13.267], [1.849, 2.068, 17.31], [8.516, 1.83, 17.635], [5.176, 7.678, 17.19], [3.255, 4.615, 18.98], [3.473, 10.062, 19.008], [6.863, 5.569, 22.642], [3.364, 5.569, 22.642], [5.11, 8.46, 19.09], [8.613, 6.718, 23.063], [5.113, 9.523, 22.995], [1.57, 6.117, 16.002], [1.612, 4.277, 23.017], [5.115, 2.901, 21.549], [3.742, 6.326, 17.9], [6.52, 6.268, 18.07], [1.605, 8.476, 19.403], [-0.136, 5.568, 22.641], [4.803, 7.237, 15.022], [3.362, 4.309, 21.063], [-0.135, 0.312, 22.631], [2.958, 3.816, 17.222], [8.658, 0.446, 19.19], [7.15, 8.608, 17.198], [-0.137, 4.31, 21.061], [5.114, 4.277, 23.016], [6.864, 4.311, 21.062], [1.404, 5.718, 18.956], [-0.136, 1.787, 21.252], [8.617, 9.522, 22.996], [1.613, 6.718, 23.061], [5.075, 3.752, 19.364], [3.364, 7.033, 21.246], [-0.137, 7.032, 21.244], [8.614, 8.148, 21.528], [8.561, 3.092, 19.378], [8.682, 5.605, 19.345], [1.616, 2.901, 21.548], [8.615, 1.461, 23.07], [6.864, 7.032, 21.245], [6.866, 1.787, 21.253], [1.486, 0.465, 18.674], [6.237, 3.537, 13.92], [-0.175, 4.326, 18.891], [5.117, 1.462, 23.07], [1.615, 9.524, 22.996], [9.735, 5.303, 17.163], [8.645, 8.373, 19.364], [3.359, 9.557, 21.043], [6.001, 3.087, 12.43], [8.336, 1.922, 13.053], [4.858, 10.086, 16.17], [9.899, 9.039, 13.965], [2.452, 4.722, 16.008], [1.728, 0.528, 14.041], [5.328, 5.369, 14.266], [5.376, 2.294, 15.825], [1.426, 3.614, 15.382], [4.993, 1.756, 10.588], [5.183, 0.344, 19.604], [8.758, 7.068, 15.746], [3.265, 9.806, 15.954], [-0.021, 1.436, 14.457], [-0.057, 8.24, 17.359], [10.241, 5.551, 15.177], [9.465, 0.023, 16.859], [9.233, 8.974, 15.713], [3.829, 1.294, 17.765], [6.638, 0.826, 17.539]]}, "run_times": ["melt and quench of 2 cells with the learned potential PET-MAD, 64 runs (164 atoms): 2,167 to 7,486 s each on 4 vCPUs (AMD EPYC, Intel Xeon).", "r²SCAN relaxation, 128 runs (164 atoms): 135 to 988 s each on 16 vCPUs (AMD EPYC, Intel Xeon).", "HSE06 single point, 4 runs (164 atoms): 730 to 1,393 s each on 16 vCPUs (AMD EPYC, Intel Xeon)."]}